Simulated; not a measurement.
{"formula": "Cs2SiSe4", "space_group": "C2/m", "property": "Seebeck coefficient against doping and temperature", "of": {"carriers": "holes"}, "method": {"name": "Boltzmann equation at a constant relaxation time, on HSE06's bands with spin–orbit coupling, as our own script fitted them to its levels and r²SCAN's", "program": "The DFT code and BoltzTraP2 26.3.1", "known_error": "In our only tests with gaps over 1 eV in r²SCAN, on three oxides and TiCoSb, whose gaps reach 2.2 eV, it fell short of all 14 measured coefficients, typically by a third. Our checks add no k-points between the lines that a note describes, so a value can occasionally be off by several times what they show, above all where many bands cross near an edge, as in a supercell."}, "notes": ["Each mass is that of one parabolic band with as many holes and the same conductivity or Seebeck coefficient.", "While one sign of carrier conducts, the coefficient depends on how the relaxation time changes with energy, and not on its length. The second set of values has scattering in proportion to the density of states, which in doped crystals missed measurements by more, nearly always falling short, and sometimes had the wrong sign.", "The highest power factor is sought among the dopings of 10¹⁷ to 10²¹ per cm³ that give the coefficient the carriers' own sign, and leave the Fermi level within 0.5 eV of the gap.", "Doping only moves the Fermi level in the static crystal's bands, which is crude at 10²¹ per cm³. Phonon drag and polarons are left out, and whether the crystal can be so doped or so heated isn't calculated.", "The remaining notes are on the crystal's structure and ground state.", "The gap in r²SCAN+rVV10 is typically 20 to 30% too narrow, by our tests."], "caution": "Some of these results are doubtful; see the notes after them.", "values": {"net_doping_per_cm3": [1e+18, 1e+19, 1e+20, 1e+21], "seebeck_coefficient_microvolt_per_K": {"300 K": [607, 409, 216, 38], "600 K": [667, 469, 271, 76], "900 K": [704, 505, 307, 112]}, "seebeck_coefficient_with_scattering_by_density_of_states_microvolt_per_K": {"300 K": [561, 365, 186, 17], "600 K": [641, 443, 246, 44], "900 K": [675, 477, 278, 76]}, "seebeck_coefficient_by_axis_microvolt_per_K": {"best conducting": {"300 K": [609, 411, 218, 38], "600 K": [668, 470, 272, 75], "900 K": [703, 505, 306, 111]}, "second": {"300 K": [592, 395, 202, 25], "600 K": [655, 456, 258, 70], "900 K": [696, 498, 300, 111]}, "third": {"300 K": [606, 408, 217, 61], "600 K": [682, 484, 287, 110], "900 K": [729, 531, 334, 147]}}, "conductivity_over_relaxation_time_1e18_per_ohm_m_s": {"300 K": [0.023, 0.23, 2.3, 17], "600 K": [0.019, 0.19, 1.9, 14], "900 K": [0.014, 0.14, 1.4, 10]}, "conductivity_over_relaxation_time_by_axis_1e18_per_ohm_m_s": {"best conducting": {"300 K": [0.06, 0.6, 5.8, 46], "600 K": [0.049, 0.49, 4.8, 36], "900 K": [0.036, 0.36, 3.5, 27]}, "second": {"300 K": [0.008, 0.08, 0.76, 4.6], "600 K": [0.0058, 0.058, 0.56, 3.7], "900 K": [0.0041, 0.041, 0.39, 2.8]}, "third": {"300 K": [0.0023, 0.023, 0.22, 1.7], "600 K": [0.002, 0.02, 0.19, 1.6], "900 K": [0.0016, 0.016, 0.16, 1.3]}}, "fermi_level_below_the_valence_band_top_eV": {"300 K": [-0.12, -0.06, 0.01, 0.15], "600 K": [-0.29, -0.17, -0.05, 0.12], "900 K": [-0.49, -0.31, -0.13, 0.08]}, "conductivity_mass_in_electron_masses": {"300 K": [1.2, 1.2, 1.2, 1.6], "600 K": [1.5, 1.5, 1.5, 2.0], "900 K": [2.0, 2.0, 2.1, 2.7]}, "seebeck_mass_in_electron_masses": {"300 K": [2.4, 2.4, 2.4, 1.3], "600 K": [1.9, 1.9, 1.9, 1.3], "900 K": [1.7, 1.7, 1.7, 1.4]}, "highest_power_factor_over_relaxation_time_1e10_W_per_m_K2_s": {"300 K": 11, "600 K": 16, "900 K": 18}, "doping_at_that_power_factor_per_cm3": {"300 K": 2e+20, "600 K": 3e+20, "900 K": 4e+20}, "seebeck_coefficient_at_that_power_factor_microvolt_per_K": {"300 K": 169, "600 K": 185, "900 K": 192}, "gap_of_these_bands_eV": 2.85}, "structure": {"cell": {"a": 15.162, "b": 7.577, "c": 10.027, "beta": 121.97}, "sites": [["Cs", "4i", 0.0878, 0, 0.3522], ["Cs", "4i", 0.3407, 0, 0.2186], ["Si", "4i", 0.3435, 0, 0.7997], ["Se", "4i", 0.1869, 0, 0.7687], ["Se", "4i", 0.3731, 0, 0.6072], ["Se", "8j", 0.0887, 0.2554, 0.0361]], "relaxed_in": "r²SCAN+rVV10", "starting_structure": "a measured one from the Crystallography Open Database"}, "ground_state": {"method": "r²SCAN+rVV10", "program": "dft", "energy_above_hull_meV_per_atom": 0, "magnetic_order": "none"}, "notes_on_the_results": {"notes": ["The bands are r²SCAN's, corrected by a fit to HSE06's own levels at 36 k-points. Near the edges the fit misses a point that is left out of it by about 4 meV, on average.", "The bands have a gap of 2.85 eV, against a gap of 2.24 eV in r²SCAN with spin–orbit coupling.", "Within 0.3 eV of their top, the valence bands have maxima at the zone-boundary point k = (1, 0, 0) (one valley) and at Γ (one valley, 0.04 eV lower). Here k is in the reciprocal axes of the conventional cell. Valleys with a barrier of under 15 meV between them count as one. Where two bands cross, the interpolation can make the crossing look like a valley.", "The sums count the calculated bands' states within 1.2 eV of the band edges, with BoltzTraP2's limit on the Fermi function's argument (fd._FD_XMAX) set to 60. For the second set, our script finds the mean squared velocity at each energy in bins of 0.005 meV, on up to eight randomly shifted k-meshes.", "BoltzTraP2 interpolated the bands from 269 k-points that symmetry leaves distinct, and misses further points near the edges by about 1 meV. The crystal's lattice planes lie up to 8.5 Å apart, so each k-point near a band edge was put on a line of 16 across the zone, at right angles to those planes. As a check, the sums were repeated with lines of half as many, and with a Fourier series that is smoother from one line to the next, each time with other random shifts. That changes the given tables of Seebeck coefficients and conductivities by 2% or less, with a coefficient's size taken as at least 86 μV/K and at most 500.", "The values without an axis are for grains of all orientations side by side. In so low a symmetry the axes are the conductivity's principal ones, which are found anew at each doping and temperature. It can conduct under 5% as well along the third as it does at best, so the coefficient there is of little use."]}, "run_times": {"this_property": ["r²SCAN single point (14 atoms, 24 k-points): 12 s on 4 vCPUs (AMD EPYC).", "r²SCAN single point (14 atoms, 96 k-points): 11 s on 16 vCPUs (AMD EPYC).", "r²SCAN single point with band energies, 2 runs (14 atoms, 24 k-points): 15 s (bands at 60 k-points) and 17 s (bands at 38 k-points) on 16 vCPUs (AMD EPYC).", "r²SCAN single point with band energies (14 atoms, 24 k-points, bands at 10 k-points): 18 s on 4 vCPUs (AMD EPYC).", "r²SCAN+SOC single point with band energies, 4 runs (14 atoms, 24 k-points): from 19 s (bands at 6 k-points) to 42 s (bands at 32 k-points) on 16 vCPUs, summing to 2.2 min.", "Gaussian-process model of a hybrid's correction to the bands, 3 runs: 2 s each on 4 vCPUs (AMD EPYC), summing to 6 s.", "HSE06+SOC single point with band energies, 4 runs (14 atoms, 12 k-points, light settings): from 76 s (bands at 6 k-points) to 2.3 min (bands at 9 k-points) on 32 vCPUs (Intel Xeon), summing to 7.3 min.", "r²SCAN+SOC single point with band energies, 2 runs (14 atoms, 24 k-points): 90 s (bands at 90 k-points) and 2.1 min (bands at 89 k-points) on 16 vCPUs (Intel Xeon).", "BoltzTraP2, band interpolation and Boltzmann transport, 3 runs (14 atoms, 15 bands): from 14 s to 15 s (both of those: 269 irreducible k-points) on 4 vCPUs (AMD EPYC), summing to 44 s.", "BoltzTraP2, band interpolation and search for valleys (14 atoms, 15 bands, 96 irreducible k-points): 2 s on 4 vCPUs (AMD EPYC).", "Together these used 5.7 vCPU-hours."]}}